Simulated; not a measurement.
{"step": "SiH2Cl2* → SiHCl2* + H*", "covered_by": "O*, 12 in the cell, or 12.3 a nm²", "face": "CsCl-type RuSi(110)", "about": "Part of a network of reactions for the thermal atomic layer deposition of RuSi on itself. The slab was cut from the crystal at rev-vdW-DF2's lattice (a = 2.931 Å), and is 6.3 Å thick, with its lowest 50% of atoms held and Ru and Si outermost. In rev-vdW-DF2 it had the lowest surface energy of 8 endings of 5 low-index faces that aren't polar, each in its smallest cell, at chemical potentials midway between those of the film's equilibria with its two neighbouring solids. In rev-vdW-DF2's tests of this slab with Cl, CO and an adatom, a finer k-mesh than the energies' moved an energy of adsorption by up to 0.03 eV (1.5%), a wider cell (where the site was the same) by 0.02 eV (1.1%), and more held layers by 0.04 eV (2.2%), where the percentages are of those energies' mean size. The film is taken to be this form of the crystal, though it may grow in another, or be amorphous.", "method": "Plane-wave PAW DFT in our DFT code. rev-vdW-DF2 made the structures and vibrations, from starts that learned potentials proposed, and r²SCAN+rVV10, optB88-vdW and RPBE are single points on those structures. optB88-vdW is close kin to rev-vdW-DF2, so their agreement shows little. RPBE has no dispersion, so it binds large fragments too weakly, to the slab and to each other. A star marks what is adsorbed. Energies are electronic, with no zero-point energy unless they say so. PET-MAD ran with D3 dispersion. The slab is Ru32Si32, with its lowest 32 atoms held, in a cell of 0.97 nm² by 25 Å, with a dipole correction. Its k-mesh is 2×2 shifted for structures and 3×3 for energies, which are extrapolated from a Gaussian smearing of 0.2 eV. Each energy had a search for lower electronic states. rev-vdW-DF2's also tested for a magnet, and the other methods have spin only where it found one. In a bond or a structure the slab's atoms are marked (s) and the layer's (l), and z is from the slab's highest atom under the layer alone. Atoms count as bonded within 1.22 times the sum of their covalent radii plus 0.1 Å, and hollows of different stacking aren't told apart. Wavenumbers are with the slab held still, so by the reduced mass the stretch of a bond to one of its atoms is too low, by up to about half where that atom is much the lighter. The layer is held still too, so the stretch of a heavy atom's bond to one of its light atoms can be several times too low. The layer's copies are spectators, and whatever the equation names is added to them. Every structure has that same count, which stay whole on the slab but are arranged anew, and its energy is taken against the layer alone, as its own search arranged it, which needn't be the lowest way. What is added can squeeze the spectators into the rest of a small cell, which can cost more than on a wide face at this coverage. Only a metal atom that is added, bare or in a complex, may bond to spectators, and not if one of its ligands is their like. Any other bond to one counts as another species, and so as another step. Whether such a layer would form, or last at a process's temperature, isn't tested here. Each reactant and product is at its lowest found, in a cell of its own with the whole layer. But SiH2Cl2* was sought by landing the free molecule, so a lower form may lie behind a barrier. A path may pass through such a form, and the values still count from the given one.", "the_layer_alone_in_rev-vdW-DF2": {"copies_by_their_bonds": {"O to 2 Si": 6, "O to 2 Ru and 1 Si": 4, "O to 1 Ru and 2 Si": 2}, "it_rebuilds_the_face": "It moves atoms of the slab by up to about 1.5 Å."}, "search": "The learned potential PET-MAD began 18 scans and 40 guesses with the bonds half made, tried tops in 48 further arrangements of the spectators, and refined the lowest. DFT tried 2 of its lowest paths, and a lower one may exist. Moves between sites, of the spectators too, are taken to be faster than the step.", "known_errors": ["Against 15 barriers of small molecules on Ru, Rh, Ir and NiAl, derived from measurements (three are those of functionals that match molecular beams, one of them RPBE), the mean absolute error was 0.41 eV (46% of the mean size) in rev-vdW-DF2, 0.50 (55%) in r²SCAN+rVV10, 0.35 (39%) in optB88-vdW and 0.16 (18%) in RPBE. On average rev-vdW-DF2 put the 7 from the gas 0.56 eV (77%) too low, the 5 splittings on the surface 0.29 eV (31%) too low and the 3 recombinations 0.28 eV (22%) too high. In rev-vdW-DF2, 29 differences between them of over 0.2 eV (0.87 on average) were 58% off, and 86% had the right sign. So rev-vdW-DF2 missed our pass mark (0.2 eV and 25%, with differences under 50% off and 85% right in sign). RPBE met it. Trends between faces are barely tested. No measured case had a halogen, a precursor or a large ligand, or was on Mo or a silicide.", "That check is of clean faces. Among spectators only two values were checked, water's binding among O on Ru and CO's barrier to burning among O on Rh (with 0.44 of a layer, against the measured 0.5), and the mean absolute error was 0.18 eV (20% of the mean size) in rev-vdW-DF2, 0.33 (37%) in r²SCAN+rVV10, 0.18 (21%) in optB88-vdW and 0.27 (30%) in RPBE. These are too few for a pass.", "A lower arrangement may exist. A fragment that is no step's reactant has seldom had such a start.", "Of 161 random states and tops on covered faces, a search twice as long from another seed found one lower by over 0.1 eV for 29 (18%), by 1.12 eV at most, and only a higher one for 25. It found one for 1 of the 2 that had none.", "In 14 random cases with no spin in the narrower cells, VASP's r²SCAN+rVV10 gave the saddles' heights over their two ends within 0.008 eV of this program's on average (1.0% of their mean size), and 0.04 eV at worst."], "outcome": "On the lowest proposed path DFT found no saddle, and its products relaxed straight back to the reactants. The path may rise further, so the barrier is a lower bound for it. The top is no stationary point: DFT relaxed it with its reacting coordinates held where PET-MAD's path was highest, and with springs on any other bond within the adsorbate that was about to part.", "top_above_the_reactants_eV": {"covered": {"rev-vdW-DF2": 0.47, "r²SCAN+rVV10": 0.17, "optB88-vdW": 0.62, "RPBE": 0.84, "range": "0.67 eV, 128% of their mean size (0.45 eV without RPBE)"}, "clean": {"rev-vdW-DF2": 0.29, "r²SCAN+rVV10": 0.39, "optB88-vdW": 0.28, "RPBE": 0.33}}, "top_above_the_free_molecule_eV": {"covered": {"rev-vdW-DF2": 0.06, "r²SCAN+rVV10": -0.29, "optB88-vdW": 0.07, "RPBE": 1.06, "range": "1.35 eV, 365% of their mean size (0.36 eV without RPBE)", "signs": "differ"}, "clean": {"rev-vdW-DF2": -1.4, "r²SCAN+rVV10": -1.51, "optB88-vdW": -1.23, "RPBE": -0.46}}, "top_above_the_products_eV": {"covered": {"rev-vdW-DF2": 0.33, "r²SCAN+rVV10": -0.01, "optB88-vdW": 0.35, "RPBE": 0.16, "range": "0.36 eV, 169% of their mean size (0.36 eV without RPBE)"}, "clean": {"rev-vdW-DF2": 0.34, "r²SCAN+rVV10": 0.39, "optB88-vdW": 0.37, "RPBE": 0.37}}, "reaction_energy_eV": {"covered": {"rev-vdW-DF2": 0.14, "r²SCAN+rVV10": 0.19, "optB88-vdW": 0.27, "RPBE": 0.68, "range": "0.54 eV, 169% of their mean size (0.13 eV without RPBE)", "signs": "agree"}, "clean": {"rev-vdW-DF2": -0.05, "r²SCAN+rVV10": 0.0, "optB88-vdW": -0.08, "RPBE": -0.04}}, "rates": {"about": "By transition-state theory, at kT/h over the highest in free energy of the top and the two sides, with no tunnelling, diffusion or count of equivalent paths. Where two fragments meet, a constant is per site, and is to be multiplied by both coverages. The adsorbate's atoms vibrate harmonically on a rigid slab, with imaginary modes and those under 50 cm⁻¹ raised to that, which understates the entropy of what is loosely bound. They leave out the layer's own vibrations and the entropy of its arrangements.", "°C": [200, 300, 400], "forward": {"rev-vdW-DF2_zero_point_change_to_the_top_eV": -0.01, "rev-vdW-DF2_prefactor_over_the_top_at_300_°C_per_s": "3.2e+11", "log10_rate_constant_per_s": {"rev-vdW-DF2": [6.7, 7.5, 8.1], "r²SCAN+rVV10": [9.7, 10.0, 10.3], "optB88-vdW": [5.1, 6.2, 7.0], "RPBE": [2.7, 4.3, 5.3], "range": [7.0, 5.7, 5.0], "range_without_RPBE": [4.6, 3.8, 3.3]}}, "backward": {"rev-vdW-DF2_zero_point_change_to_the_top_eV": 0.0, "rev-vdW-DF2_prefactor_over_the_top_at_300_°C_per_s": "9.6e+12", "log10_rate_constant_per_s": {"rev-vdW-DF2": [9.5, 10.1, 10.5], "r²SCAN+rVV10": [13.0, 13.1, 13.1], "optB88-vdW": [9.3, 10.0, 10.4], "RPBE": [11.3, 11.6, 11.8], "range": [3.7, 3.1, 2.7], "range_without_RPBE": [3.7, 3.1, 2.7]}}, "from_the_gas": {"about": "Of an ideal gas that is trapped at every collision, and then either leaves or takes this step, on 15 sites a nm². It assumes a free way to where the path begins, which may be a ready hole in the layer, so the real chance may be orders of magnitude lower.", "collisions_per_site_and_s_at_10_Pa": [8000.0, 7300.0, 6700.0], "log10_chance_per_collision_if_the_way_in_is_free": {"rev-vdW-DF2": [-5.3, -5.0, -4.8], "r²SCAN+rVV10": [-1.7, -2.0, -2.2], "optB88-vdW": [-5.4, -5.1, -4.9], "RPBE": [-16.0, -13.9, -12.3], "range": [14.3, 11.9, 10.1], "range_without_RPBE": [3.7, 3.1, 2.7]}}}, "in_rev-vdW-DF2": {"apart": {"SiH2Cl2*": "it lies clear of the slab", "SiHCl2*": "Si to 1 Ru", "H*": "H to 2 Ru"}, "along_the_path": {"before": {"eV_against_the_top_on_the_structures_mesh": -0.14, "parting_Si2–H3_Å": 1.96, "bonded": "Si to 1 Ru; H to 1 Ru"}, "top": {"eV_against_the_top_on_the_structures_mesh": 0.0, "parting_Si2–H3_Å": 1.61, "bonded": "Si to 1 Ru; H to 1 Ru"}}, "at_the_top": {"bonds_to_the_slab_Å": {"Si2–Ru(s)": [2.76], "H3–Ru(s)": [1.71]}, "own_bonds_Å": {"Cl1–Si2": 2.05, "Si2–H3": 1.61, "Si2–H4": 1.48, "Si2–Cl5": 2.06}, "bader_charge_e": 0.11, "bader_charges_e": {"Cl1": -0.71, "Si2": 2.63, "H3": -0.51, "H4": -0.59, "Cl5": -0.72}, "work_function_eV": {"the_layer_alone": 5.86, "with_it": 5.59}, "wavenumbers_cm-1": "19i 32 48 61 104 181 224 476 482 556 701 745 1259 1689 2224", "to_the_nearest_spectators_Å": ["H3–O(l) 2.51", "H3–O(l) 2.66", "Si2–O(l) 3.11"], "structure_Å": "Cl1 0.00 0.00 3.14; Si2 -1.32 -0.89 1.85; H3 -0.97 0.05 0.59; H4 -1.23 -2.36 1.95; Cl5 -3.22 -0.27 2.34; Ru(s) -0.95 -0.81 -0.89; O(l) 1.22 -0.17 -0.62; O(l) -0.08 2.52 0.13; O(l) -0.34 -2.80 -0.41"}}, "notes": ["SiH2Cl2* is bound differently on the clean face (Si to 2 Ru; H to 1 Ru (×2)), so the two faces' values are of unlike states.", "In RPBE the reactant lies above the free molecule at this structure, so barriers and rates from that state mean little there."], "doubts": ["The barrier to getting through the layer from the gas has no estimate here, and may be what limits this step.", "Some of these results are doubtful; see the notes after them."], "notes_on_the_results": {"doubts": ["SiH2Cl2*, with the layer, moves an atom of the slab by about 1.54 Å, so it doesn't simply lie on the face as that was cut.", "On PET-MAD 38 of 112 starts of SiH2Cl2* broke up, so it may split where it reaches the slab, as most of those starts put it in a ready hole in the layer. Its state is only the lowest that stayed whole.", "In rev-vdW-DF2 1 of 2 starts of SiH2Cl2* on the clean face didn't stay as they were. The lowest of those became SiHCl2* + H*, 0.47 eV above the given state, which may be short-lived.", "On PET-MAD 55 of 112 starts of SiH2Cl2* on the clean face broke up, so it may split as it lands. Its state is only the lowest that stayed whole.", "SiHCl2*, with the layer, moves an atom of the slab by about 2.07 Å, so it doesn't simply lie on the face as that was cut.", "H*, with the layer, moves an atom of the slab by about 1.58 Å, so it doesn't simply lie on the face as that was cut.", "In rev-vdW-DF2 2 of 4 starts of H* didn't stay as they were. The lowest of those moved an atom of the surface by 2.2 Å, 0.19 eV above the given state.", "The top, with the layer, moves an atom of the slab by about 1.68 Å, so it doesn't simply lie on the face as that was cut.", "Another path has a saddle in rev-vdW-DF2, at +1.04 eV from this top."]}, "run_times": ["a search for a fragment's layers with the learned potential PET-MAD (84 atoms): 2,364 s on 16 vCPUs (AMD EPYC).", "anneals by molecular dynamics, and relaxations with a learned potential, and not DFT (76 atoms): 105 s on one shared H100.", "relaxations with a learned potential, and not DFT (76 atoms): 3 s on one shared H100.", "rev-vdW-DF2 relaxation of a slab in our DFT code, 4 runs (76 atoms): 76 to 119 s each on 16 vCPUs (AMD EPYC).", "rev-vdW-DF2 single point on a slab in our DFT code, with a search for lower electronic states, 4 runs (76 to 81 atoms): 23 to 358 s each on 16 vCPUs (AMD EPYC, Intel Xeon).", "a search for a fragment's poses with the learned potential PET-MAD (69 atoms): 627 s on 16 vCPUs (AMD EPYC).", "a search for a step's saddles with the learned potential PET-MAD, 2 runs (69 to 81 atoms): 680 to 1,215 s each on 16 vCPUs (AMD EPYC, Intel Xeon).", "a search for a fragment's poses among spectators with the learned potential PET-MAD (81 atoms): 565 s on 16 vCPUs (AMD EPYC).", "rev-vdW-DF2 search for a saddle and its ends in our DFT code, with the learned potential PET-MAD choosing the steps (81 atoms): 1,209 s on 16 vCPUs (AMD EPYC).", "r²SCAN+rVV10 single point on a slab in our DFT code, with a search for lower electronic states, 2 runs (76 to 81 atoms): 94 to 131 s each on 16 vCPUs (AMD EPYC).", "optB88-vdW single point on a slab in our DFT code, with a search for lower electronic states, 2 runs (76 to 81 atoms): 49 to 54 s each on 16 vCPUs (Intel Xeon).", "RPBE single point on a slab in our DFT code, with a search for lower electronic states, 2 runs (76 to 81 atoms): 26 to 28 s each on 16 vCPUs (AMD EPYC).", "rev-vdW-DF2 force constants of an adsorbate by finite differences in our DFT code (81 atoms): 236 s on 16 vCPUs (AMD EPYC)."]}